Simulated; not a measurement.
{"formula": "KBe2(BO3)F2", "space_group": "R-3c", "property": "Seebeck coefficient against doping and temperature", "of": {"carriers": "holes"}, "method": {"name": "Boltzmann equation at a constant relaxation time, on HSE06's bands with spin–orbit coupling, as our own script fitted them to its levels and r²SCAN's", "program": "The DFT code and BoltzTraP2 26.3.1", "known_error": "In our only tests with gaps over 1 eV in r²SCAN, on three oxides and TiCoSb, whose gaps reach 2.2 eV, it fell short of all 14 measured coefficients, typically by a third. Our checks add no k-points between the lines that a note describes, so a value can occasionally be off by several times what they show, above all where many bands cross near an edge, as in a supercell."}, "notes": ["Each mass is that of one parabolic band with as many holes and the same conductivity or Seebeck coefficient.", "While one sign of carrier conducts, the coefficient depends on how the relaxation time changes with energy, and not on its length. The second set of values has scattering in proportion to the density of states, which in doped crystals missed measurements by more, nearly always falling short, and sometimes had the wrong sign.", "Doping only moves the Fermi level in the static crystal's bands, which is crude at 10²¹ per cm³. Phonon drag and polarons are left out, and whether the crystal can be so doped or so heated isn't calculated.", "The remaining notes are on the crystal's structure and ground state.", "The gap in r²SCAN is typically 20 to 30% too narrow, by our tests."], "caution": "Some of these results are doubtful; see the notes after them.", "structure": {"cell": {"a": 4.425, "c": 37.071}, "sites": [["K", "6b", 0, 0, 0], ["Be", "12c", 0, 0, 0.0988], ["B", "6a", 0, 0, 0.25], ["O", "18e", 0.3094, 0, 0.25], ["F", "12c", 0, 0, 0.1398]], "relaxed_in": "r²SCAN", "starting_structure": "a measured one from the Crystallography Open Database"}, "values": {"net_doping_per_cm3": [1e+18, 1e+19, 1e+20, 1e+21], "seebeck_coefficient_microvolt_per_K": {"300 K": [716, 517, 320, 130], "600 K": [781, 582, 384, 188], "900 K": [822, 624, 425, 229]}, "seebeck_coefficient_with_scattering_by_density_of_states_microvolt_per_K": {"300 K": [670, 472, 280, 108], "600 K": [746, 548, 350, 155], "900 K": [786, 588, 389, 192]}, "seebeck_coefficient_by_axis_microvolt_per_K": {"a": {"300 K": [717, 518, 321, 130], "600 K": [781, 583, 384, 188], "900 K": [822, 623, 425, 229]}, "c": {"300 K": [null, null, null, null], "600 K": [null, null, null, null], "900 K": [null, null, null, null]}}, "conductivity_over_relaxation_time_1e18_per_ohm_m_s": {"300 K": [0.0094, 0.093, 0.93, 8.6], "600 K": [0.0075, 0.075, 0.74, 6.9], "900 K": [0.0058, 0.058, 0.57, 5.4]}, "conductivity_over_relaxation_time_by_axis_1e18_per_ohm_m_s": {"a": {"300 K": [0.014, 0.14, 1.4, 13], "600 K": [0.011, 0.11, 1.1, 10], "900 K": [0.0086, 0.086, 0.85, 8.0]}, "c": {"300 K": [null, null, null, null], "600 K": [null, null, null, null], "900 K": [null, null, null, null]}}, "fermi_level_below_the_valence_band_top_eV": {"300 K": [-0.15, -0.09, -0.03, 0.05], "600 K": [-0.36, -0.24, -0.12, 0.02], "900 K": [-0.59, -0.41, -0.23, -0.04]}, "conductivity_mass_in_electron_masses": {"300 K": [3.0, 3.0, 3.0, 3.3], "600 K": [3.8, 3.8, 3.8, 4.1], "900 K": [4.9, 4.9, 4.9, 5.3]}, "seebeck_mass_in_electron_masses": {"300 K": [5.6, 5.6, 5.5, 5.0], "600 K": [4.6, 4.6, 4.6, 4.3], "900 K": [4.2, 4.2, 4.2, 4.1]}, "highest_power_factor_over_relaxation_time_1e10_W_per_m_K2_s": {"300 K": 16, "600 K": 25, "900 K": 28}, "doping_at_that_power_factor_per_cm3": {"300 K": 6e+20, "600 K": 1e+21, "900 K": 1e+21}, "seebeck_coefficient_at_that_power_factor_microvolt_per_K": {"300 K": 170, "600 K": 188, "900 K": 229}, "gap_of_these_bands_eV": 8.12}, "ground_state": {"method": "r²SCAN", "program": "dft", "energy_above_hull_meV_per_atom": 0, "magnetic_order": "none"}, "notes_on_the_results": {"notes": ["The bands are r²SCAN's, corrected by a fit to HSE06's own levels at 50 k-points. Near the edges the fit misses a point that is left out of it by about 1 meV, on average.", "The bands have a gap of 8.12 eV, against a gap of 6.93 eV in r²SCAN with spin–orbit coupling.", "The sums count the calculated bands' states within 1.2 eV of the band edges, with BoltzTraP2's limit on the Fermi function's argument (fd._FD_XMAX) set to 60. For the second set, our script finds the mean squared velocity at each energy in bins of 0.005 meV, on up to eight randomly shifted k-meshes.", "BoltzTraP2 interpolated the bands from 556 k-points that symmetry leaves distinct, and misses further points near the edges by about 1 meV. The crystal's lattice planes lie up to 12.4 Å apart, so each k-point near a band edge was put on a line of 16 across the zone, at right angles to those planes. As a check, the sums were repeated with lines of half as many, and with a Fourier series that is smoother from one line to the next, each time with other random shifts. That changes the given tables of Seebeck coefficients and conductivities by 5% or less, with a coefficient's size taken as at least 86 μV/K and at most 500. Any that it changes by over 5%, or doesn't give, is null, as is an axis's coefficient wherever its conductivity is. So is any mass or power factor that rests on one, or itself changes by over 10%, or whose best doping isn't settled. The values along an axis are null wherever it conducts under 2% as well as the best, since the fit's errors of a few meV can exceed the bands' own dispersion along it.", "The values without an axis are for grains of all orientations side by side. It can conduct under 5% as well along c as it does at best, so the coefficient there is of little use.", "The highest power factor is sought among the dopings of 10¹⁷ to 10²¹ per cm³ that give the coefficient the carriers' own sign, and leave the Fermi level within 0.5 eV of the gap. At 600 and 900 K it is still rising at one of those limits."]}, "run_times": {"this_property": ["r²SCAN+SOC single point with band energies, 4 runs (18 atoms, 50 k-points): from 12 s (bands at 29 k-points) to 24 s (bands at 42 k-points) on 16 vCPUs (Intel Xeon), summing to 64 s.", "Gaussian-process model of a hybrid's correction to the bands, 3 runs: 2 to 3 s each on 4 vCPUs (AMD EPYC), summing to 7 s.", "HSE06+SOC single point with band energies, 2 runs (18 atoms, 16 k-points, light settings): 2.4 min (bands at 20 k-points) and 4.0 min (bands at 26 k-points) on 16 vCPUs (Intel Xeon).", "r²SCAN+SOC single point with band energies, 4 runs (18 atoms, 50 k-points): from 29 s to 74 s (both of those: bands at 123 k-points) on 16 vCPUs, summing to 3.2 min.", "BoltzTraP2, band interpolation and Boltzmann transport, 3 runs (18 atoms, 10 bands): from 21 s (284 irreducible k-points) to 34 s (556 irreducible k-points) on 4 vCPUs (AMD EPYC), summing to 81 s.", "Together these used 2.9 vCPU-hours."]}}